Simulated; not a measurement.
{"formula": "FeIr4CuGa2", "space_group": "P4/mmm", "property": "magnetic moments under pressure", "method": {"name": "r²SCAN, from cells of slightly less and more volume with the shape and atoms relaxed, at 0 K", "program": "dft", "known_error": "In our tests of r²SCAN on three strongly magnetic metals, the net moment's fall with pressure was within 12% of the measured one in two of them, but three times too small in YFe₂, and in 29 crystals whose d ln m/d ln V was 1 or more, another meta-GGA found no magnetic order in half, and typically differed by a factor of two in the rest."}, "notes": ["The values leave out spin–orbit coupling.", "The remaining notes are on the crystal's structure and ground state.", "r²SCAN puts the magnetic metals Cr, Fe and Co too low in energy beside many of their compounds, so one that has been made can seem unstable, most of all where that element is among its competing phases.", "r²SCAN can give a metal moments that are too large, or that the real one lacks, and can choose the wrong order."], "structure": {"cell": {"a": 4.24, "c": 5.994}, "sites": [["Fe", "1a", 0, 0, 0], ["Ir", "4i", 0, 0.5, 0.2495], ["Cu", "1d", 0.5, 0.5, 0.5], ["Ga", "1b", 0, 0, 0.5], ["Ga", "1c", 0.5, 0.5, 0]], "relaxed_in": "r²SCAN", "starting_structure": "a calculated one from the Open Quantum Materials Database"}, "values": {"log_moment_slope_with_log_volume": 0.39, "hydrostatic_bulk_modulus_GPa": 254}, "ground_state": {"method": "r²SCAN", "program": "dft", "energy_above_hull_meV_per_atom": 13, "magnetic_order": "ferromagnetic"}, "notes_on_the_results": {"notes": ["With 2% less and more volume (steps of 0.02 in ln V), and the shape and atoms relaxed, in the same magnetic order, the pressure changes by +5.34 and −4.83 GPa, which is a bulk modulus of 254 GPa. Each 1% of volume changes a by 0.32% and c by 0.36%.", "The integral of the spin density's size, which is 0.60 μB per atom, changes by −0.76% when squeezed and by +0.80% when stretched, so d ln m/d ln V is 0.39. The net moment changes by −0.026 and +0.027 μB per formula unit."]}, "run_times": {"this_property": ["r²SCAN relaxation in a fixed cell, 5 runs (8 atoms, 810 k-points, spin-polarised): from 14 s (2 steps) to 19 s (3 steps) on 16 vCPUs (AMD EPYC), summing to 79 s."]}}